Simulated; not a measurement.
{"formula": "Ga2SiS", "space_group": "I-42d", "property": "Seebeck coefficient against doping and temperature", "of": {"carriers": "holes"}, "method": {"name": "Boltzmann equation at a constant relaxation time, on HSE06's bands with spin–orbit coupling, as our own script fitted them to its levels and r²SCAN's", "program": "The DFT code and BoltzTraP2 26.3.1", "known_error": "In our only tests with gaps over 1 eV in r²SCAN, on three oxides and TiCoSb, whose gaps reach 2.2 eV, it fell short of all 14 measured coefficients, typically by a third."}, "notes": ["BoltzTraP2 interpolated the bands from 471 k-points that symmetry leaves distinct, and misses further points near the edges by about 1 meV.", "Each mass is that of one parabolic band with as many holes and the same conductivity or Seebeck coefficient.", "The values without an axis are for grains of all orientations side by side.", "While one sign of carrier conducts, the coefficient depends on how the relaxation time changes with energy, and not on its length. The second set of values has scattering in proportion to the density of states, which in doped crystals missed measurements by more, nearly always falling short, and sometimes had the wrong sign.", "Doping only moves the Fermi level in the static crystal's bands, which is crude at 10²¹ per cm³. Phonon drag and polarons are left out, and whether the crystal can be so doped or so heated isn't calculated.", "The remaining notes are on the crystal's structure and ground state.", "The gap in r²SCAN is typically 20 to 30% too narrow, by our tests."], "caution": "Some of these results are doubtful; see the notes after them.", "structure": {"cell": {"a": 5.536, "c": 11.236}, "sites": [["Ga", "8d", 0.2392, 0.25, 0.125], ["Si", "4a", 0, 0, 0], ["S", "4b", 0, 0, 0.5]], "relaxed_in": "r²SCAN", "starting_structure": "a calculated one from the Alexandria database"}, "values": {"net_doping_per_cm3": [1e+18, 1e+19, 1e+20, 1e+21], "seebeck_coefficient_microvolt_per_K": {"300 K": [649, 451, 257, 88], "600 K": [729, 531, 333, 145], "900 K": [772, 574, 376, 183]}, "seebeck_coefficient_with_scattering_by_density_of_states_microvolt_per_K": {"300 K": [572, 376, 198, 66], "600 K": [681, 483, 288, 111], "900 K": [730, 532, 335, 147]}, "seebeck_coefficient_by_axis_microvolt_per_K": {"a": {"300 K": [648, 450, 256, 85], "600 K": [725, 527, 330, 141], "900 K": [767, 569, 371, 178]}, "c": {"300 K": [650, 452, 260, 94], "600 K": [737, 538, 342, 155], "900 K": [782, 584, 386, 193]}}, "conductivity_over_relaxation_time_1e18_per_ohm_m_s": {"300 K": [0.039, 0.39, 3.9, 36], "600 K": [0.036, 0.36, 3.5, 33], "900 K": [0.032, 0.32, 3.2, 30]}, "conductivity_over_relaxation_time_by_axis_1e18_per_ohm_m_s": {"a": {"300 K": [0.041, 0.41, 4.1, 37], "600 K": [0.037, 0.36, 3.6, 33], "900 K": [0.032, 0.32, 3.2, 30]}, "c": {"300 K": [0.036, 0.36, 3.6, 34], "600 K": [0.034, 0.34, 3.4, 33], "900 K": [0.032, 0.32, 3.2, 31]}}, "fermi_level_below_the_valence_band_top_eV": {"300 K": [-0.12, -0.06, 0.0, 0.11], "600 K": [-0.31, -0.19, -0.06, 0.09], "900 K": [-0.51, -0.33, -0.15, 0.05]}, "conductivity_mass_in_electron_masses": {"300 K": [0.72, 0.72, 0.72, 0.79], "600 K": [0.79, 0.79, 0.8, 0.85], "900 K": [0.88, 0.88, 0.88, 0.94]}, "seebeck_mass_in_electron_masses": {"300 K": [3.3, 3.3, 3.3, 3.1], "600 K": [3.1, 3.1, 3.1, 2.9], "900 K": [2.9, 2.9, 2.9, 2.8]}, "highest_power_factor_over_relaxation_time_1e10_W_per_m_K2_s": {"300 K": 34, "600 K": 71, "900 K": 100}, "doping_at_that_power_factor_per_cm3": {"300 K": 4e+20, "600 K": 8e+20, "900 K": 1e+21}, "seebeck_coefficient_at_that_power_factor_microvolt_per_K": {"300 K": 152, "600 K": 163, "900 K": 183}, "gap_of_these_bands_eV": 2.07}, "ground_state": {"method": "r²SCAN", "program": "dft", "energy_above_hull_meV_per_atom": 51, "magnetic_order": "none"}, "notes_on_the_results": {"notes": ["The bands are r²SCAN's, corrected by a fit to HSE06's own levels at 70 k-points. Near the edges the fit misses a point that is left out of it by about 3 meV, on average.", "The bands have a gap of 2.07 eV, against a gap of 1.66 eV in r²SCAN with spin–orbit coupling.", "Within 0.3 eV of their top, the valence bands have maxima at Γ (one valley), at a point near k = (0.26, 0.26, 0) (4 valleys, 0.02 eV lower), at Γ (one valley, 0.03 eV lower) and at Γ (one valley, 0.09 eV lower). Here k is in the reciprocal axes of the conventional cell. Valleys with a barrier of under 15 meV between them count as one.", "The highest power factor is sought among the dopings of 10¹⁷ to 10²¹ per cm³ that give the coefficient the carriers' own sign, and leave the Fermi level within 0.5 eV of the gap. At 900 K it is still rising at one of those limits."]}, "run_times": {"this_property": ["r²SCAN+SOC single point with band energies, 5 runs (8 atoms, 75 k-points): from 9 s (bands at 30 k-points) to 28 s (bands at 147 k-points) on 16 vCPUs (AMD EPYC), summing to 1.7 min.", "r²SCAN+SOC single point with band energies, 4 runs (8 atoms, 75 k-points): from 11 s (bands at 7 k-points) to 17 s (bands at 6 k-points) on 4 vCPUs (AMD EPYC), summing to 58 s.", "Gaussian-process model of a hybrid's correction to the bands, 4 runs: 2 to 4 s each on 4 vCPUs (AMD EPYC), summing to 11 s.", "HSE06+SOC single point with band energies, 3 runs (8 atoms, 32 k-points, light settings): from 91 s (bands at 19 k-points) to 1.8 min (bands at 24 k-points) on 16 vCPUs (AMD EPYC), summing to 4.9 min.", "BoltzTraP2, band interpolation and Boltzmann transport (8 atoms, 20 bands, 471 irreducible k-points): 19 s on 4 vCPUs (AMD EPYC).", "BoltzTraP2, band interpolation and search for valleys (8 atoms, 20 bands, 471 irreducible k-points): 15 s on 4 vCPUs (AMD EPYC).", "Together these used 1.9 vCPU-hours."]}}